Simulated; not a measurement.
{"series": "5.37 guests per nm² at the asymmetric 52.2° boundary (3 -4 0)/(2 -11 10) (Σ75) of Mo (bcc)", "what_changes": "the guest", "about": "These values are gathered from the members' own records, and the series may have further members that aren't given here. A pair of members is compared in the methods that have both. The methods disagree on it if two put it in opposite orders, each by more than any stated margin, and it's otherwise too close to tell if one is within that margin. Signs are counted likewise. A percentage is null where the mean size is within the margin. Agreement between methods doesn't show that they're right.", "quantities": [{"quantity": "the added specific resistance at 300 K, in fΩ m²", "methods_and_checks": ["Plane-wave DFT, of one flat boundary in a small repeat, which r²SCAN relaxed from learned potentials' proposals. Clean, it has about 0.94 fΩ m² in r²SCAN. A resistance is from the Landauer transmission, and leaves out the perfect crystals' ballistic one. We found no usable measurement of what a known amount of an impurity adds to a boundary's resistance. On elemental metals' clean boundaries this method missed its lab check, as in earlier studies, since real polycrystals resisted up to several times as much. These energies haven't been compared with measurements."], "members": [{"member": "C", "r²SCAN": 0.229, "PBEsol": 0.206, "LAK": 0.252}, {"member": "Cl", "note": "The host has changed its form, which the added resistance includes. With the guests taken out again, r²SCAN relaxes it to 3.18 eV a repeat above the clean form, where it has 0.972 fΩ m² against the clean form's 0.945. Fewer than two of the independent searches ended on a form that r²SCAN puts within 0.03 J/m² of this one, so a lower one may well exist. In PBEsol and LAK: a crystal's potential in the slab strays from its bulk's by over 0.15 eV somewhere, so the slab may be too short.", "r²SCAN": 0.52, "PBEsol": 0.477, "LAK": 0.57}, {"member": "F", "note": "The host has changed its form, which the added resistance includes. With the guests taken out again, r²SCAN relaxes it to 0.55 eV a repeat above the clean form, where it has 0.943 fΩ m² against the clean form's 0.945. Fewer than two of the independent searches ended on a form that r²SCAN puts within 0.03 J/m² of this one, so a lower one may well exist.", "r²SCAN": 0.28, "PBEsol": 0.255, "LAK": 0.301}, {"member": "H", "note": "Fewer than two of the independent searches ended on a form that r²SCAN puts within 0.03 J/m² of this one, so a lower one may well exist.", "r²SCAN": 0.071, "PBEsol": 0.062, "LAK": 0.079}, {"member": "N", "r²SCAN": 0.217, "PBEsol": 0.194, "LAK": 0.243}, {"member": "O", "note": "Fewer than two of the independent searches ended on a form that r²SCAN puts within 0.03 J/m² of this one, so a lower one may well exist.", "r²SCAN": 0.262, "PBEsol": 0.231, "LAK": 0.294}, {"member": "S", "note": "The host has changed its form, which the added resistance includes. With the guests taken out again, r²SCAN relaxes it to 0.58 eV a repeat above the clean form, where it has 0.954 fΩ m² against the clean form's 0.945. Fewer than two of the independent searches ended on a form that r²SCAN puts within 0.03 J/m² of this one, so a lower one may well exist.", "r²SCAN": 0.272, "PBEsol": 0.239, "LAK": 0.308}], "agreement": {"margin": 0.01, "all methods": {"on_each_member's_sign": {"agree": 7, "disagree": 0}, "on_each_pair's_order": {"agree": 17, "disagree": 0, "too_close_to_tell": 4}}, "PBEsol against r²SCAN": {"on_each_member's_sign": {"agree": 7, "disagree": 0}, "on_each_pair's_order": {"agree": 19, "disagree": 0, "too_close_to_tell": 2}, "mean_difference": -0.0267, "mean_absolute_difference_as_percent_of_the_mean_size": 10.1, "mean_absolute_difference_in_changes_between_members_as_percent_of_their_mean_size": 8.6}, "LAK against r²SCAN": {"on_each_member's_sign": {"agree": 7, "disagree": 0}, "on_each_pair's_order": {"agree": 17, "disagree": 0, "too_close_to_tell": 4}, "mean_difference": 0.028, "mean_absolute_difference_as_percent_of_the_mean_size": 10.6, "mean_absolute_difference_in_changes_between_members_as_percent_of_their_mean_size": 10.9}}}, {"quantity": "the segregation energy from the bulk, in eV for each guest, which favours the boundary if negative", "methods_and_checks": ["Plane-wave DFT, of one flat boundary in a small repeat, which r²SCAN relaxed from learned potentials' proposals. Clean, it has about 0.94 fΩ m² in r²SCAN. A resistance is from the Landauer transmission, and leaves out the perfect crystals' ballistic one. We found no usable measurement of what a known amount of an impurity adds to a boundary's resistance. On elemental metals' clean boundaries this method missed its lab check, as in earlier studies, since real polycrystals resisted up to several times as much. These energies haven't been compared with measurements."], "members": [{"member": "C", "r²SCAN": -2.04, "PBEsol": -2.06, "RPBE": -1.85}, {"member": "Cl", "note": "The host has changed its form, which the added resistance includes. With the guests taken out again, r²SCAN relaxes it to 3.18 eV a repeat above the clean form, where it has 0.972 fΩ m² against the clean form's 0.945. Fewer than two of the independent searches ended on a form that r²SCAN puts within 0.03 J/m² of this one, so a lower one may well exist. In PBEsol and LAK: a crystal's potential in the slab strays from its bulk's by over 0.15 eV somewhere, so the slab may be too short.", "r²SCAN": -3.82, "PBEsol": -3.17, "RPBE": -3.51}, {"member": "F", "note": "The host has changed its form, which the added resistance includes. With the guests taken out again, r²SCAN relaxes it to 0.55 eV a repeat above the clean form, where it has 0.943 fΩ m² against the clean form's 0.945. Fewer than two of the independent searches ended on a form that r²SCAN puts within 0.03 J/m² of this one, so a lower one may well exist.", "r²SCAN": -3.65, "PBEsol": -3.48, "RPBE": -3.39}, {"member": "H", "note": "Fewer than two of the independent searches ended on a form that r²SCAN puts within 0.03 J/m² of this one, so a lower one may well exist.", "r²SCAN": -0.85, "PBEsol": -0.87, "RPBE": -0.8}, {"member": "N", "r²SCAN": -1.91, "PBEsol": -1.91, "RPBE": -1.78}, {"member": "O", "note": "Fewer than two of the independent searches ended on a form that r²SCAN puts within 0.03 J/m² of this one, so a lower one may well exist.", "r²SCAN": -2.76, "PBEsol": -2.71, "RPBE": -2.61}, {"member": "S", "note": "The host has changed its form, which the added resistance includes. With the guests taken out again, r²SCAN relaxes it to 0.58 eV a repeat above the clean form, where it has 0.954 fΩ m² against the clean form's 0.945. Fewer than two of the independent searches ended on a form that r²SCAN puts within 0.03 J/m² of this one, so a lower one may well exist.", "r²SCAN": -2.73, "PBEsol": -2.35, "RPBE": -2.39}], "agreement": {"margin": 0.1, "all methods": {"on_each_member's_sign": {"agree": 7, "disagree": 0}, "on_each_pair's_order": {"agree": 18, "disagree": 1, "too_close_to_tell": 2}}, "PBEsol against r²SCAN": {"on_each_member's_sign": {"agree": 7, "disagree": 0}, "on_each_pair's_order": {"agree": 19, "disagree": 1, "too_close_to_tell": 1}, "mean_difference": 0.173, "mean_absolute_difference_as_percent_of_the_mean_size": 7.3, "mean_absolute_difference_in_changes_between_members_as_percent_of_their_mean_size": 22.7}, "RPBE against r²SCAN": {"on_each_member's_sign": {"agree": 7, "disagree": 0}, "on_each_pair's_order": {"agree": 19, "disagree": 0, "too_close_to_tell": 2}, "mean_difference": 0.204, "mean_absolute_difference_as_percent_of_the_mean_size": 8.1, "mean_absolute_difference_in_changes_between_members_as_percent_of_their_mean_size": 10.2}}}]}